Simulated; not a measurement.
{"formula": "Mg2AuGaSe4", "space_group": "I-42m", "property": "Seebeck coefficient against doping and temperature", "of": {"carriers": "holes"}, "method": {"name": "Boltzmann equation at a constant relaxation time, on r²SCAN's bands with spin–orbit coupling and without rVV10", "program": "The DFT code and BoltzTraP2 26.3.1", "known_error": "In our only tests with gaps over 1 eV in r²SCAN, on three oxides and TiCoSb, whose gaps reach 2.2 eV, it fell short of all 14 measured coefficients, typically by a third."}, "notes": ["BoltzTraP2 interpolated the bands from 207 k-points that symmetry leaves distinct, and misses further points near the edges by about 1 meV.", "Each mass is that of one parabolic band with as many holes and the same conductivity or Seebeck coefficient.", "The values without an axis are for grains of all orientations side by side.", "While one sign of carrier conducts, the coefficient depends on how the relaxation time changes with energy, and not on its length. The second set of values has scattering in proportion to the density of states, which in doped crystals missed measurements by more, nearly always falling short, and sometimes had the wrong sign.", "Doping only moves the Fermi level in the static crystal's bands, which is crude at 10²¹ per cm³. Phonon drag and polarons are left out, and whether the crystal can be so doped or so heated isn't calculated.", "The remaining notes are on the crystal's structure and ground state.", "The gap in r²SCAN+rVV10 is typically 20 to 30% too narrow, by our tests."], "caution": "Some of these results are doubtful; see the notes after them.", "structure": {"cell": {"a": 5.939, "c": 11.346}, "sites": [["Mg", "4d", 0, 0.5, 0.25], ["Au", "2a", 0, 0, 0], ["Ga", "2b", 0, 0, 0.5], ["Se", "8i", 0.2343, 0.2343, 0.3778]], "relaxed_in": "r²SCAN+rVV10", "starting_structure": "a calculated one from the Alexandria database"}, "values": {"net_doping_per_cm3": [1e+18, 1e+19, 1e+20, 1e+21], "seebeck_coefficient_microvolt_per_K": {"300 K": [736, 538, 343, 155], "600 K": [802, 603, 405, 208], "900 K": [811, 643, 445, 248]}, "seebeck_coefficient_with_scattering_by_density_of_states_microvolt_per_K": {"300 K": [587, 390, 208, 97], "600 K": [747, 549, 354, 183], "900 K": [-554, 574, 435, 252]}, "seebeck_coefficient_by_axis_microvolt_per_K": {"a": {"300 K": [742, 544, 347, 157], "600 K": [806, 608, 410, 213], "900 K": [823, 650, 452, 256]}, "c": {"300 K": [717, 519, 327, 148], "600 K": [783, 585, 386, 188], "900 K": [759, 609, 411, 211]}}, "conductivity_over_relaxation_time_1e18_per_ohm_m_s": {"300 K": [0.011, 0.11, 1.1, 10], "600 K": [0.0081, 0.081, 0.8, 7.4], "900 K": [0.0068, 0.067, 0.66, 6.3]}, "conductivity_over_relaxation_time_by_axis_1e18_per_ohm_m_s": {"a": {"300 K": [0.013, 0.13, 1.3, 12], "600 K": [0.0097, 0.097, 0.96, 9.0], "900 K": [0.0084, 0.082, 0.82, 7.9]}, "c": {"300 K": [0.0079, 0.078, 0.75, 6.3], "600 K": [0.0049, 0.049, 0.48, 4.3], "900 K": [0.0037, 0.036, 0.35, 3.3]}}, "undoped_seebeck_coefficient_microvolt_per_K": {"900 K": -633}, "undoped_seebeck_coefficient_with_scattering_by_density_of_states_microvolt_per_K": {"900 K": -649}, "undoped_seebeck_coefficient_by_axis_microvolt_per_K": {"a": {"900 K": -619}, "c": {"900 K": -665}}, "undoped_conductivity_over_relaxation_time_1e18_per_ohm_m_s": {"900 K": 0.0042}, "undoped_conductivity_over_relaxation_time_by_axis_1e18_per_ohm_m_s": {"a": {"900 K": 0.0045}, "c": {"900 K": 0.0038}}, "undoped_carriers_of_each_sign_per_cm3": {"900 K": 2.7e+16}, "fermi_level_below_the_valence_band_top_eV": {"300 K": [-0.14, -0.08, -0.02, 0.05], "600 K": [-0.36, -0.24, -0.12, 0.01], "900 K": [-0.59, -0.42, -0.24, -0.05]}, "conductivity_mass_in_electron_masses": {"300 K": [2.5, 2.5, 2.5, 2.8], "600 K": [3.5, 3.5, 3.5, 3.8], "900 K": [4.2, 4.2, 4.2, 4.4]}, "seebeck_mass_in_electron_masses": {"300 K": [6.6, 6.6, 6.6, 6.4], "600 K": [5.4, 5.4, 5.4, 5.2], "900 K": [4.9, 4.9, 4.9, 4.8]}, "highest_power_factor_over_relaxation_time_1e10_W_per_m_K2_s": {"300 K": 25, "600 K": 32, "900 K": 39}, "doping_at_that_power_factor_per_cm3": {"300 K": 8e+20, "600 K": 1e+21, "900 K": 1e+21}, "seebeck_coefficient_at_that_power_factor_microvolt_per_K": {"300 K": 177, "600 K": 208, "900 K": 248}, "gap_of_these_bands_eV": 1.33}, "ground_state": {"method": "r²SCAN+rVV10", "program": "dft", "energy_above_hull_meV_per_atom": 77, "magnetic_order": "none"}, "notes_on_the_results": {"notes": ["The undoped crystal's own electrons and holes change the coefficient by 10 μV/K or more up to 10¹⁸ per cm³ at 900 K, and the second set's often at heavier doping and lower temperature too. Those values hang on the gap, and on giving electrons and holes the same relaxation time. r²SCAN usually makes a gap too narrow. HSE06 gives these bands a gap of 1.85 eV.", "The bands have a gap of 1.33 eV, against a gap of 1.39 eV without spin–orbit coupling.", "Within 0.3 eV of their top, the valence bands have maxima at Γ (one valley), at a point near k = (0.62, 0, 0.01) (4 valleys, in one spin–orbit branch, 0.02 eV lower), at a point near k = (0.61, 0, 0) (4 valleys, in one spin–orbit branch, 0.05 eV lower), at Γ (one valley, 0.09 eV lower) and further off at other points. Here k is in the reciprocal axes of the conventional cell. Valleys with a barrier of under 15 meV between them count as one. Where the coupling parts the spins, a valley that is named for a point may lie beside it.", "The undoped values hang on the gap, and the coefficient above all on the assumption that electrons and holes have the same relaxation time. At 900 K they hold only for a perfect crystal, since a real one's defects can outnumber so few carriers. At 900 K the coefficient can be tens of μV/K off, since the sums count no state over 18 kT from the Fermi level. At 300 and 600 K the gap is too wide for the sums to give them.", "The highest power factor is sought among the dopings of 10¹⁷ to 10²¹ per cm³ that give the coefficient the carriers' own sign, and leave the Fermi level within 0.5 eV of the gap. At 600 and 900 K it is still rising at one of those limits."]}, "run_times": {"this_property": ["r²SCAN single point, 2 runs (8 atoms): 16 s (75 k-points) and 20 s (200 k-points) on 4 vCPUs (AMD EPYC).", "r²SCAN single point with band energies, 2 runs (8 atoms, 75 k-points): 14 s (bands at 10 k-points) and 21 s (bands at 49 k-points) on 4 vCPUs (AMD EPYC).", "r²SCAN+SOC single point with band energies, 4 runs (8 atoms, 75 k-points): from 5 s (bands at 16 k-points) to 39 s (bands at 70 k-points) on 16 vCPUs, summing to 98 s.", "BoltzTraP2, band interpolation and Boltzmann transport (8 atoms, 10 bands, 207 irreducible k-points): 8 s on 4 vCPUs (AMD EPYC).", "BoltzTraP2, band interpolation and search for valleys (8 atoms, 10 bands, 207 irreducible k-points): 8 s on 4 vCPUs (AMD EPYC).", "Together these used 32 vCPU-minutes."]}}